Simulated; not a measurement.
{"formula": "YCu4In", "space_group": "F-43m", "property": "surface energy and work function", "of": {"face": "(1 0 0)", "terminations": ["Y, with 2 Cu at 0.89 Å beneath it as cut", "2 Cu, with In at 0.90 Å beneath it as cut"]}, "method": {"name": "r²SCAN on a slab", "program": "dft", "known_error": "In our r²SCAN tests, work functions were 0.2 eV too low on average and up to 0.7 (37 faces of 16 crystals), and five elements' mean surface energies within 21% of measurement; compounds' are untested."}, "notes": ["The surface stress is rough: in our test on one face of a metal, it went from 0.8 to 1.9 N/m with the mesh and the thickness.", "The cut breaks 23.3 Y–Cu (2.98 Å), 15.5 Cu–Cu (2.53 Å), 15.5 Cu–In (2.98 Å) and 7.8 Y–In (3.11 Å) bonds per nm², for the two new faces together.", "The slab's two sides differ, so its energy and stress are their means, and any pair of numbers is in the order of the terminations.", "The slab is bare and stoichiometric. A learned potential (PET-OMat) chose its cut and starting positions, from which r²SCAN relaxed it, with its middle held. A reconstruction may have been missed, and no other thickness was tried."], "caution": "The crystal's structure or ground state is in some doubt; see the notes after the results.", "structure": {"cell": {"a": 7.178}, "sites": [["Y", "4a", 0, 0, 0], ["Cu", "16e", 0.6246, 0.6246, 0.6246], ["In", "4c", 0.25, 0.25, 0.25]], "relaxed_in": "r²SCAN", "starting_structure": "a calculated one from the Materials Project", "slab": {"atoms": 24, "thickness_A": 14.4, "surface_cell": {"a": 5.08, "b": 5.08, "gamma": 90.0}}}, "values": {"mean_surface_energy_J_per_m2": 1.62, "work_function_eV": [2.94, 4.16], "mean_tensile_surface_stress_averaged_over_directions_N_per_m": 2.4, "outer_atoms_move_out_from_slab_middle_A": [{"Y": -0.04}, {"Cu": -0.17}]}, "ground_state": {"method": "r²SCAN", "program": "dft", "energy_above_hull_meV_per_atom": 0, "magnetic_order": "none"}, "notes_on_the_results": {"notes": ["Another cut of this face gives 1.58 J/m².", "The remaining notes are on the crystal's structure and ground state.", "The ground state's bands, in r²SCAN, touch or overlap only slightly, and that functional can close a real gap."]}, "run_times": {"this_property": ["The learned potential PET-OMat, first guess at the structure, which DFT may not use (6 atoms): 9 s on 4 vCPUs (Intel Xeon).", "The learned potential PET-OMat, screening and relaxations of candidate slabs, 4 runs (at most 112 atoms): from 37 s (1 face) to 1.9 min (7 faces) on 16 vCPUs, summing to 3.9 min.", "r²SCAN relaxation in a fixed cell, 6 runs (cell with vacuum): from 26 s (24 atoms, 64 k-points, 5 steps) to 89 s (30 atoms, 48 k-points, 5 steps) on 16 vCPUs (AMD EPYC), summing to 5.0 min.", "r²SCAN single point, 7 runs: from 29 s (24 atoms, 121 k-points, cell with vacuum) to 71 s (30 atoms, 88 k-points, cell with vacuum) on 16 vCPUs, summing to 5.6 min.", "r²SCAN single point, 3 runs (6 atoms): from 65 s (1,936 k-points) to 2.3 min (2,288 k-points) on 4 vCPUs (AMD EPYC), summing to 4.6 min.", "Together these used 4.2 vCPU-hours.", "These runs were for 6 cuts of its faces together."]}}